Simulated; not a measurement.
{"formula": "PtSe2", "space_group": "P-3m1", "property": "the optical frequencies, with the atoms that move in each", "method": {"name": "lattice dynamics at Γ, starting from the crystal as relaxed in LAK", "program": "VASP 6.6.1", "run_in": "LAK", "as_run": ["VASP calculated the vibrations at Γ from displacements in LAK, for the relaxed crystal."], "in_general": "The harmonic frequencies at the zone centre of the primitive cell are calculated in the ground state's own method and magnetic order, for a metal or an insulator. They leave out the longitudinal shift, anharmonicity and the rest of the zone, so they can't show that a crystal is stable. Against 15 or more crystals' measurements, r²SCAN's and HSE06's highest frequency was typically 2 or 3% off, more if soft. Our DFT code gives the force constants, or VASP the forces on displaced atoms, from which our own scripts take them. The scripts impose the crystal's symmetry and the acoustic sum rule, and find the modes."}, "notes": ["VASP calculated the vibrations at Γ from displacements in LAK, for the relaxed crystal."], "values": {"lowest_optical_vibration_at_Γ_in_cm⁻¹": 171, "highest_vibration_at_Γ_without_the_longitudinal_shift_in_cm⁻¹": 219}, "structure": {"cell": {"a": 3.764, "c": 5.893}, "sites": [["Pt", "1a", 0, 0, 0], ["Se", "2d", "1/3", "2/3", 0.2232]], "relaxed_in": "LAK", "starting_structure": "a measured one from the Crystallography Open Database"}, "notes_on_the_results": {"notes": ["Optical vibrations at Γ in cm⁻¹, each with the element that has the largest share of its kinetic energy: 171 (×2, 100% Se), 198 (100% Se), 199 (×2, 55% Se), 219 (55% Se). In a polar crystal these are the transverse frequencies.", "Each element's frequency in cm⁻¹, if one of its atoms moved in every primitive cell, all in step, with the other atoms held, as a root mean square over sites and directions: Pt 138 and Se 167. That leaves out the forces between an atom and its own copies, the nearest 3.8 Å away, so an atom that moved alone could be far faster. The root mean square of all the frequencies at Γ, with the three acoustic ones as zero, is 158 cm⁻¹."]}, "run_times": {"this_calculation": ["VASP, LAK forces in one displaced cell for Γ phonons, 3 runs (3 atoms, 384 k-points): 41 to 53 s each on 16 vCPUs (Intel Xeon), summing to 2.2 min."]}}